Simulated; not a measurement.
{"formula": "K3GdF6", "space_group": "P2_1/c", "property": "relaxed structure and ground state", "method": {"name": "revPBE+D3", "program": "dft", "in_general": "The crystal is relaxed with density functional theory in a plane-wave PAW code, using revPBE+D3, with spin. That is revPBE, a GGA functional, with the D3(BJ) correction for dispersion forces. DFT starts from a learned potential's guess (PET-MAD or PET-OMat) where that lies near the starting structure, and from the starting structure too where the guess goes far. A few collinear magnetic orders are tried wherever a moment survives, and the relaxation keeps the starting symmetry unless such an order lowers it. All this is at 0 K, for perfectly ordered crystals, without zero-point energy, spin–orbit coupling or a Hubbard U."}, "caution": "Some of these results are doubtful; see the notes after them.", "values": {"volume_Å3_per_atom": 19.85, "density_g_per_cm3": 3.25, "formation_energy_eV_per_atom": -3.309, "band_gap_eV": 4.57, "least_direct_gap_eV": 5.34, "magnetic_order": "ferromagnetic", "net_spin_moment_μB_per_formula_unit": 7.0, "largest_atomic_spin_moment_μB": 6.79}, "structure": {"cell": {"a": 6.442, "b": 6.698, "c": 11.144, "beta": 124.37}, "sites": [["K", "2a", 0, 0, 0], ["K", "4e", 0.2283, 0.0523, 0.7449], ["Gd", "2d", 0.5, 0, 0.5], ["F", "4e", 0.1654, 0.1781, 0.4473], ["F", "4e", 0.2556, 0.727, 0.4252], ["F", "4e", 0.3954, 0.0627, 0.2746]], "relaxed_in": "revPBE+D3", "starting_structure": "a calculated one from the Materials Project", "before_relaxation": {"space_group": "P2_1/c", "cell": {"a": 6.321, "b": 6.611, "c": 10.834, "beta": 124}, "sites": [["K", "2a", 0, 0, 0], ["K", "4e", 0.2217, 0.0571, 0.7424], ["Gd", "2d", 0.5, 0, 0.5], ["F", "4e", 0.1635, 0.1791, 0.448], ["F", "4e", 0.2471, 0.7288, 0.4207], ["F", "4e", 0.3966, 0.0674, 0.2717]]}}, "notes_on_the_results": {"notes": ["Relaxed K₃GdF₆: space group P2_1/c, 20 atoms in the primitive cell, 19.85 Å³ per atom, 3.25 g/cm³", "Neighbours: K1 has 6 F (2 at 2.61, 2 at 2.69 and 2 at 2.70 Å) [KF₆ octahedron, angles 83 to 97°]. K2 has 8 F at 2.67 to 3.48 Å [1 more F at 3.97 Å]. Gd has 6 F (2 at 2.23 and 4 at 2.24 Å) [GdF₆ octahedron]. F1 has 1 Gd at 2.23 Å and 4 K (2 at 2.61 to 2.70 and 2 at 3.09 to 3.22 Å). F2 has 1 Gd at 2.24 Å and 4 K (3 at 2.68 to 2.97 and 1 at 3.48 Å). F3 has 1 Gd at 2.24 Å and 3 K (1 at 2.67, 1 at 2.69 and 1 at 2.74 Å). The shortest K–K distance is 3.75 Å and K–Gd 3.81 Å.", "Formation energy: −3.309 eV per atom, from bcc K (space group Im-3m), hcp Gd (space group P6_3/mmc, antiferromagnetic in revPBE+D3, unlike the real metal) and F₂ molecules.", "Magnetism: undecided, since the lowest states are too close to rank with confidence. One has opposed spins and no net moment, and the results here are for another, which is ferromagnetic, with a net moment of 7.00 μB per formula unit (μ₀M = 0.411 T). The moments within atomic spheres, whose radii are about 0.4 of each atom's shortest bond and so grow with it, are Gd 6.79 μB.", "This is the lowest state found from eight collinear starts. With the full k-points, and relaxed only where that promised a gain, the best other state, in which the share of Gd–Gd pairs that are opposed is none at 6.44 Å, half at 6.50 Å and all at 6.70 Å, lies within 0.1 meV per Gd of it.", "Band gap (revPBE+D3): 4.57 eV, from the top of the valence bands at Γ in the majority spin to the bottom of the conduction bands at the zone-boundary point k = (0.5, 0, 0) in the other. The least direct gap within one spin is 5.34 eV, at the zone-boundary point k = (0.5, 0, 0). Here k is in the reciprocal axes of the conventional cell."]}, "run_times": {"this_calculation": ["revPBE+D3 single point, 11 runs (spin-polarised): from 23 s (20 atoms, 18 k-points, light settings) to 62 s (40 atoms, 12 k-points, light settings) on 4 vCPUs (Intel Xeon), summing to 7.7 min.", "revPBE+D3 single point, 4 runs (spin-polarised): from 8 s (40 atoms, 12 k-points, light settings) to 27 s (40 atoms, 48 k-points) on 16 vCPUs (AMD EPYC), summing to 57 s.", "revPBE+D3 relaxation (20 atoms, 24 k-points, spin-polarised, 5 steps): 8 s on 16 vCPUs (AMD EPYC).", "revPBE+D3 single point with band energies, 2 runs (20 atoms, 96 k-points, spin-polarised): 15 s (bands at 48 k-points) and 24 s (bands at 80 k-points) on 16 vCPUs (AMD EPYC).", "s-dftd3, D3 dispersion energies at several volumes (20 atoms): 1 s on 4 vCPUs (AMD EPYC).", "Together these used 58 vCPU-minutes."]}}